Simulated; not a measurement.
{"material": "amorphous Hf₀.₈Si₀.₂O₁.₂₂N₀.₅₂ on GaN", "family": "amorphous insulators on GaN and silicon carbide", "design": {"channel": "GaN", "host": "Hf", "guest": "Si", "share": 0.2, "nitrogen": 0.3}, "what": "one cell of amorphous Hf₀.₈Si₀.₂O₁.₂₂N₀.₅₂", "formula": "Hf31N20O48Si8", "method": "Quenched from the melt with the learned potential PET-MAD, which also gave the vibrations, and relaxed with its cell in r²SCAN (our DFT code). The gap with vibrations is from one snapshot, so its difference from the gap at rest is noisy. A gap is at Γ. It passes over one filled level for every 20 anions, and up to as many empty ones that are spread over fewer than ten atoms. The optical permittivity is from r²SCAN in VASP.", "check_against_measurements": {"summary": "Barriers for holes were compared with 18 photoemission values from three groups, mostly of simple oxides on GaN. A change of insulator within one group's values was 0.63 eV off, against 1.03 eV for predicting no change, but among the metal oxides alone it was hardly better than predicting no change. Barriers for electrons failed the same check (1.6 eV off, no better than no change), and oxynitrides, the interface's own dipole and the other properties are unchecked.", "properties": {"barrier for holes": {"bar": "missed, with an error in a change of 0.63 eV, where 0.5 was allowed and predicting no change gives 1.03", "least_change_taken_as_resolved": "0.65 eV"}}, "failed": {"barrier for electrons": "an error in a change of 1.63 eV, against a bar of 0.50 and 1.60 for predicting no change"}}, "known_limit": "Against 12 measured cases on GaN and SiC, ten of this method's conduction edges were within about 0.8 eV, as often high as low. MgO's was about 3 eV too low, and that of an oxide of Al and Ti 1.5 eV too high. So a change in the barrier for electrons between insulators was no better than predicting none.", "caveats": ["By our own rule, a cell is partly crystallised if its cations' strongest Bragg peak is over half a perfect crystal's. Glassy ones have 0.15 to 0.4 of it, and some lie between.", "The hybrid's gaps of these glasses can miss those of real films by about 2 eV either way. Silica's is 9.9 eV against a measured 8.9 (Afanas'ev and Stesmans, 2000), and MgO's barriers on GaN are 2.3 eV for holes and 0.1 for electrons, against a measured 1.2 and 2.8 (Supardan and colleagues, 2019)."], "quench_ps": 14.1, "partly_crystallised": false, "density_g_cm3": 8.21, "optical_permittivity_zz": 4.604, "gap_ev": {"r2scan": 3.455, "hse06": 4.31, "dielectric_dependent_pbe0": 4.792, "dielectric_dependent_pbe0_with_vibrations": 4.335}, "cations": {"Hf": {"anions_around": 6.194, "median_bond_angstrom": 2.131}, "Si": {"anions_around": 4.0, "median_bond_angstrom": 1.683}}, "largest_force_left_ev_angstrom": 0.053, "structure_from_learned_potential": {"lattice_angstrom": [[11.145, 0.0, 0.0], [0.0, 11.145, 0.0], [0.0, 0.0, 11.145]], "sites_fractional": [["Hf", 0.1187, 0.7794, 0.7488], ["O", 0.2254, 0.8591, 0.6223], ["O", 0.9771, 0.2726, 0.9956], ["Hf", 0.3239, 0.1575, 0.3583], ["Si", 0.8716, 0.5363, 0.1058], ["O", 0.074, 0.4564, 0.4848], ["N", 0.1901, 0.6284, 0.6563], ["Si", 0.5478, 0.2635, 0.2065], ["O", 0.7727, 0.9598, 0.7127], ["O", 0.9883, 0.5844, 0.0353], ["O", 0.2815, 0.8438, 0.1112], ["O", 0.2837, 0.1325, 0.19], ["O", 0.9748, 0.0051, 0.6006], ["N", 0.0974, 0.7973, 0.4148], ["Hf", 0.1214, 0.964, 0.5133], ["Hf", 0.5421, 0.9055, 0.4253], ["Si", 0.8805, 0.2831, 0.54], ["O", 0.0552, 0.2363, 0.2272], ["Hf", 0.0812, 0.4154, 0.3062], ["Hf", 0.7449, 0.9866, 0.2147], ["O", 0.7913, 0.452, 0.0129], ["Hf", 0.7704, 0.4726, 0.3197], ["Hf", 0.5589, 0.9506, 0.7203], ["Si", 0.0131, 0.8756, 0.2992], ["O", 0.2984, 0.5962, 0.064], ["O", 0.9582, 0.3251, 0.6547], ["O", 0.7327, 0.8698, 0.0573], ["Hf", 0.6053, 0.4505, 0.0129], ["N", 0.6177, 0.8375, 0.2722], ["O", 0.4953, 0.8371, 0.5924], ["N", 0.0606, 0.0181, 0.3419], ["N", 0.7591, 0.6173, 0.1796], ["Hf", 0.6274, 0.1942, 0.4792], ["Hf", 0.1487, 0.5284, 0.9816], ["O", 0.9438, 0.8681, 0.909], ["Si", 0.2037, 0.4964, 0.7309], ["O", 0.5437, 0.1226, 0.1426], ["N", 0.2578, 0.3823, 0.6479], ["N", 0.5432, 0.6293, 0.9792], ["Hf", 0.1448, 0.2829, 0.5491], ["Hf", 0.3738, 0.733, 0.972], ["O", 0.1333, 0.166, 0.7034], ["Hf", 0.7656, 0.7356, 0.3587], ["Hf", 0.0344, 0.6396, 0.5097], ["Hf", 0.2651, 0.0868, 0.8177], ["Si", 0.478, 0.6115, 0.3541], ["O", 0.6199, 0.0436, 0.8737], ["Hf", 0.5649, 0.6359, 0.7926], ["N", 0.9675, 0.7413, 0.6542], ["N", 0.6239, 0.5881, 0.4023], ["Hf", 0.0263, 0.2664, 0.8207], ["Hf", 0.2174, 0.7355, 0.2763], ["Hf", 0.626, 0.5012, 0.564], ["O", 0.5619, 0.4436, 0.8394], ["Hf", 0.0903, 0.8719, 0.0165], ["O", 0.6554, 0.8018, 0.7964], ["N", 0.4689, 0.5628, 0.6397], ["O", 0.3996, 0.0029, 0.7486], ["O", 0.6535, 0.0535, 0.3657], ["O", 0.8518, 0.1418, 0.2576], ["N", 0.982, 0.2384, 0.4415], ["N", 0.6824, 0.3278, 0.2299], ["N", 0.8777, 0.604, 0.4212], ["N", 0.7156, 0.5966, 0.684], ["N", 0.4671, 0.3526, 0.1096], ["O", 0.5626, 0.0604, 0.5705], ["N", 0.1829, 0.5636, 0.28], ["O", 0.1764, 0.9346, 0.8504], ["O", 0.7633, 0.3596, 0.4865], ["Hf", 0.1503, 0.2018, 0.0786], ["N", 0.0683, 0.8019, 0.1813], ["O", 0.5481, 0.3261, 0.59], ["Si", 0.9839, 0.1469, 0.32], ["O", 0.476, 0.6297, 0.2058], ["O", 0.4024, 0.9867, 0.3304], ["O", 0.899, 0.1239, 0.8028], ["O", 0.3006, 0.5015, 0.8438], ["O", 0.7958, 0.1646, 0.5861], ["O", 0.4076, 0.7438, 0.7962], ["O", 0.2361, 0.1106, 0.5075], ["O", 0.6696, 0.2704, 0.9847], ["O", 0.712, 0.8242, 0.5089], ["O", 0.0844, 0.4544, 0.8183], ["O", 0.4147, 0.4788, 0.3569], ["O", 0.3631, 0.0729, 0.9843], ["Hf", 0.3429, 0.4763, 0.1932], ["Hf", 0.7942, 0.9675, 0.9196], ["O", 0.2252, 0.3067, 0.3768], ["N", 0.3867, 0.7248, 0.41], ["O", 0.8028, 0.0853, 0.0528], ["N", 0.8625, 0.8797, 0.2959], ["Hf", 0.7861, 0.7614, 0.6608], ["O", 0.1681, 0.7113, 0.918], ["Hf", 0.5235, 0.1705, 0.9514], ["Hf", 0.3592, 0.7133, 0.5971], ["Si", 0.8669, 0.0631, 0.674], ["Hf", 0.6201, 0.7373, 0.1143], ["N", 0.9146, 0.429, 0.211], ["O", 0.4909, 0.859, 0.0398], ["O", 0.4912, 0.2337, 0.347], ["O", 0.1865, 0.2348, 0.906], ["Hf", 0.398, 0.9822, 0.1384], ["O", 0.1884, 0.3933, 0.1099], ["O", 0.4223, 0.2322, 0.8184], ["Hf", 0.4265, 0.3853, 0.7223], ["Hf", 0.8215, 0.2681, 0.1], ["O", 0.086, 0.0419, 0.0559]]}, "structure_after_r2scan": {"lattice_angstrom": [[11.127, 0.154, -0.232], [0.154, 10.999, 0.072], [-0.232, 0.072, 11.255]], "sites_fractional": [["Hf", 0.1157, 0.7854, 0.7473], ["O", 0.2259, 0.8618, 0.6242], ["O", 0.9722, 0.2789, 0.9891], ["Hf", 0.3272, 0.1578, 0.3556], ["Si", 0.867, 0.5378, 0.1026], ["O", 0.086, 0.457, 0.4879], ["N", 0.1923, 0.6321, 0.6589], ["Si", 0.5468, 0.2611, 0.206], ["O", 0.7737, 0.958, 0.7122], ["O", 0.9813, 0.5861, 0.0337], ["O", 0.2796, 0.8435, 0.1134], ["O", 0.2838, 0.1321, 0.1889], ["O", 0.9826, 0.9941, 0.6123], ["N", 0.1001, 0.7984, 0.4166], ["Hf", 0.1242, 0.9716, 0.5145], ["Hf", 0.546, 0.9006, 0.4282], ["Si", 0.8807, 0.2819, 0.5379], ["O", 0.0528, 0.2384, 0.2277], ["Hf", 0.0783, 0.4225, 0.3074], ["Hf", 0.7389, 0.9909, 0.2135], ["O", 0.7832, 0.456, 0.0101], ["Hf", 0.7685, 0.4687, 0.3138], ["Hf", 0.5543, 0.9483, 0.7222], ["Si", 0.0116, 0.8775, 0.3006], ["O", 0.29, 0.5984, 0.0694], ["O", 0.9469, 0.3346, 0.654], ["O", 0.7286, 0.8688, 0.0584], ["Hf", 0.5978, 0.4472, 0.023], ["N", 0.6126, 0.8413, 0.2683], ["O", 0.5012, 0.8307, 0.5947], ["N", 0.0572, 0.0201, 0.343], ["N", 0.7572, 0.6195, 0.1786], ["Hf", 0.6299, 0.187, 0.4834], ["Hf", 0.1428, 0.5297, 0.9811], ["O", 0.9443, 0.8661, 0.9047], ["Si", 0.2085, 0.499, 0.7381], ["O", 0.5523, 0.1168, 0.1475], ["N", 0.2629, 0.3824, 0.6583], ["N", 0.5376, 0.6267, 0.981], ["Hf", 0.1558, 0.2883, 0.5478], ["Hf", 0.371, 0.7246, 0.9656], ["O", 0.1332, 0.171, 0.6995], ["Hf", 0.7716, 0.7338, 0.3567], ["Hf", 0.0391, 0.6401, 0.5105], ["Hf", 0.2647, 0.0889, 0.8206], ["Si", 0.481, 0.6139, 0.3526], ["O", 0.6189, 0.041, 0.8724], ["Hf", 0.5696, 0.6321, 0.7939], ["N", 0.9659, 0.7345, 0.6516], ["N", 0.6295, 0.5895, 0.3999], ["Hf", 0.0222, 0.2707, 0.8162], ["Hf", 0.2183, 0.7378, 0.2771], ["Hf", 0.6274, 0.4993, 0.5616], ["O", 0.5615, 0.4442, 0.8437], ["Hf", 0.0913, 0.8728, 0.0173], ["O", 0.6636, 0.7983, 0.8033], ["N", 0.4728, 0.5611, 0.64], ["O", 0.3962, 0.0085, 0.7432], ["O", 0.6578, 0.0506, 0.3711], ["O", 0.8471, 0.1479, 0.2572], ["N", 0.9845, 0.2427, 0.4428], ["N", 0.6772, 0.336, 0.2144], ["N", 0.8878, 0.596, 0.4109], ["N", 0.7163, 0.5926, 0.6828], ["N", 0.4566, 0.3471, 0.1088], ["O", 0.5614, 0.0556, 0.5712], ["N", 0.1835, 0.5655, 0.2823], ["O", 0.1791, 0.9371, 0.8534], ["O", 0.7582, 0.3545, 0.4792], ["Hf", 0.1436, 0.2048, 0.079], ["N", 0.0651, 0.8078, 0.1819], ["O", 0.5526, 0.3209, 0.5935], ["Si", 0.9814, 0.153, 0.3201], ["O", 0.4726, 0.6297, 0.2053], ["O", 0.4037, 0.9863, 0.3325], ["O", 0.9033, 0.125, 0.8001], ["O", 0.3004, 0.5119, 0.8551], ["O", 0.8033, 0.158, 0.5808], ["O", 0.4113, 0.7447, 0.7928], ["O", 0.242, 0.113, 0.5037], ["O", 0.6654, 0.2685, 0.9831], ["O", 0.7158, 0.819, 0.5061], ["O", 0.0862, 0.4581, 0.8155], ["O", 0.4213, 0.4792, 0.3588], ["O", 0.3649, 0.0716, 0.9877], ["Hf", 0.3402, 0.4749, 0.1965], ["Hf", 0.7902, 0.9609, 0.9222], ["O", 0.2279, 0.3108, 0.3738], ["N", 0.391, 0.7282, 0.4099], ["O", 0.8059, 0.0816, 0.0522], ["N", 0.8606, 0.8813, 0.2973], ["Hf", 0.7869, 0.7589, 0.6639], ["O", 0.1632, 0.7127, 0.915], ["Hf", 0.5226, 0.165, 0.9552], ["Hf", 0.3597, 0.7137, 0.5966], ["Si", 0.8719, 0.0565, 0.6771], ["Hf", 0.6161, 0.7398, 0.1139], ["N", 0.9106, 0.4263, 0.2065], ["O", 0.4826, 0.8568, 0.032], ["O", 0.4954, 0.2334, 0.3444], ["O", 0.1818, 0.2343, 0.9083], ["Hf", 0.3988, 0.9755, 0.1413], ["O", 0.1824, 0.3962, 0.1124], ["O", 0.4212, 0.2323, 0.8231], ["Hf", 0.4378, 0.3811, 0.7201], ["Hf", 0.8222, 0.268, 0.094], ["O", 0.0826, 0.0442, 0.0544]]}, "run_times": ["r²SCAN and HSE06 on the channel's crystal in our DFT code (4 atoms): 11 s on 16 vCPUs (Intel Xeon).", "melt, quench and vibrations of the glass with PET-MAD, 6 runs (107 atoms): 1,680 to 2,233 s each on 4 vCPUs (AMD EPYC).", "r²SCAN relaxation of the glass in our DFT code, 6 runs (107 atoms): 261 to 727 s each on 16 vCPUs (AMD EPYC, Intel Xeon).", "levels of the glass in our DFT code, once with HSE06 and twice with dielectric-dependent PBE0, 6 runs (107 atoms): 474 to 997 s each on 16 vCPUs (AMD EPYC, Intel Xeon).", "melt and quench of the insulator on the channel with PET-MAD, 10 runs (288 atoms): 1,169 to 2,552 s each on 16 vCPUs (AMD EPYC).", "r²SCAN relaxation of the stack in our DFT code, 10 runs (378 atoms): 394 to 1,116 s each on 16 vCPUs (AMD EPYC, Intel Xeon)."]}